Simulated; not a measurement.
{"formula": "K2AcBiTe4", "space_group": "P2/m", "property": "effective masses", "method": {"name": "r²SCAN+rVV10 without spin–orbit coupling or phonons, as the bare bands' conductivity masses, averaged over each edge's carriers at 300 K", "program": "The DFT code and BoltzTraP2 26.3.1", "known_error": "Without spin–orbit coupling, masses in compounds of Tl, Pb, Bi, Po or At can be far off, and in our tests on two lead chalcogenides were about four times the measured ones or more."}, "notes": ["A carrier's mass is the harmonic mean over directions.", "The distance to the next band is the least at one k-point, among the states within 0.1 eV of the edge.", "Spin–orbit coupling on its heavy atoms can change the masses markedly.", "Coordinates of k are in the reciprocal axes of the conventional cell.", "The remaining notes are on the crystal's structure and ground state.", "Without spin–orbit coupling, the gap in r²SCAN+rVV10 of a compound of Pb, Bi or Po can be far wider than the real one, as it is in PbTe and Bi₂Te₃.", "With spin–orbit coupling a gap in r²SCAN+rVV10 is usually too narrow, so it needn't be nearer the real one than the gap without."], "values": {"electron_mass_mₑ": 0.29, "electron_masses_by_direction_mₑ": {"along b": 0.15, "at 4° from the normal to the bc plane": 0.51, "at 4° from c": 0.67}, "electron_density_of_states_mass_mₑ": 0.47, "effective_density_of_conduction_states_at_300_K_per_cm3": 8.1e+18, "conduction_bottom_at": "zone-boundary point k = (0.5, 0, 0)", "distance_to_the_next_conduction_band_eV": 0.83, "hole_mass_mₑ": 1.1, "hole_masses_by_direction_mₑ": {"along b": 0.62, "at 8° from the normal to the bc plane": 1.1, "at 8° from c": 3.1}, "hole_density_of_states_mass_mₑ": 1.5, "effective_density_of_valence_states_at_300_K_per_cm3": 4.5e+19, "valence_top_at": "Γ", "distance_to_the_next_valence_band_eV": 0.0}, "structure": {"cell": {"a": 8.109, "b": 4.684, "c": 8.584, "beta": 108.4}, "sites": [["K", "1a", 0, 0, 0], ["K", "1e", 0.5, 0.5, 0], ["Bi", "1f", 0, 0.5, 0.5], ["Ac", "1g", 0.5, 0, 0.5], ["Te", "2m", 0.2271, 0, 0.7181], ["Te", "2n", 0.2461, 0.5, 0.2747]], "relaxed_in": "r²SCAN+rVV10", "starting_structure": "a calculated one from the Alexandria database"}, "ground_state": {"method": "r²SCAN+rVV10", "program": "dft", "energy_above_hull_meV_per_atom": 19, "magnetic_order": "none"}, "run_times": {"this_property": ["r²SCAN+rVV10 single point with band energies (8 atoms, 32 k-points, bands at 52 k-points): 33 s on 4 vCPUs (Intel Xeon).", "r²SCAN+rVV10 single point with band energies, 5 runs (8 atoms, 32 k-points): from 20 s (bands at 261 k-points) to 52 s (bands at 320 k-points) on 16 vCPUs (Intel Xeon), summing to 2.6 min.", "BoltzTraP2, band interpolation and Boltzmann transport (8 atoms, 5 bands, 808 irreducible k-points): 20 s on 4 vCPUs (AMD EPYC).", "Together these used 45 vCPU-minutes."]}}